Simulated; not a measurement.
{"formula": "MgTa2O6", "space_group": "P4_2/mnm", "property": "core-level shift in X-ray photoemission", "of": {"line": "Mg 2p", "reference": "magnesium, in space group 194"}, "method": {"name": "r²SCAN without spin–orbit coupling, with a core electron taken out of one atom in a supercell of 72 atoms, and the valence electrons relaxed (ΔSCF). Our own script subtracts the reference crystal's result", "program": "VASP 6.6.1, with our DFT code and pydefect 0.10.1 for a charged supercell's images", "known_error": "In our tests on 16 lines of oxides with a gap, 11 shifts were 0.4 to 1.5 eV above the measured ones, by 1.1 on average, and the others, which were Ti's and those of the narrow-gap Bi₂O₂Se, were up to 0.8 below them."}, "notes": ["The hole leaves the supercell charged. The screening part includes a correction of +0.47 eV for its periodic images, with the electrons' permittivity of 4.5 to 5.0 that our DFT code gives in r²SCAN.", "Where Mg is bonded to oxygen or fluorine, as here, its line is less sure than usual. In our tests on oxides, a second code's shifts differed from VASP's by 0.3 to 0.5 eV.", "Counted from the valence band's top, as the known error's measurements of such crystals are too, a shift tells as much of that top as of the atom's charge. Counted from the Fermi level, as most spectra are, the line would lie higher by up to that top's real distance from the conduction band. The top is r²SCAN's, whose error differs between kinds of state, so a small shift between two crystals with unlike tops may be the functional's.", "A positive shift is a higher binding energy than the reference's. The initial-state part is from the level's depth in the ground state, and the screening part is positive where the hole is screened less well than in the reference. Satellites, vibrations and surfaces are left out.", "The level's depth is from the crystal's own cell, and the screening part from two runs of the supercell with the same settings, with the hole and without. There the hole's atom is a species of its own, and the others may have softer PAW files.", "The reference was calculated at its measured structure.", "The remaining notes are on the crystal's structure and ground state.", "A real form can lie above another if it is made at high pressure or temperature. DFT can also misrank two forms, as r²SCAN puts rutile above anatase, and hcp Co above bcc.", "In a wide-gap oxide of Ti, V, Nb, Ta, Mo or W, the gap in r²SCAN is typically 0 to 15% below the measured edge of absorption, by our tests."], "structure": {"cell": {"a": 4.724, "c": 9.191}, "sites": [["Mg", "2a", 0, 0, 0], ["Ta", "4e", 0, 0, 0.3322], ["O", "4f", 0.3106, 0.3106, 0], ["O", "8j", 0.2977, 0.2977, 0.3244]], "relaxed_in": "r²SCAN", "starting_structure": "a measured one from the Crystallography Open Database"}, "values": {"binding_energy_from_the_valence_band_top_eV": 48.11, "binding_energy_shift_eV": -1.39, "initial_state_part_eV": -3.48, "screening_part_eV": 2.08, "counted_from": "the valence band's top", "reference_counted_from": "the Fermi level"}, "ground_state": {"method": "r²SCAN", "program": "our DFT code", "energy_above_hull_meV_per_atom": 6, "magnetic_order": "none"}, "notes_on_the_results": {"notes": ["The remaining notes are on the crystal's structure and ground state.", "The crystal lies 6 meV per atom above another structure of this formula, one built by analogy with a form of CdTa₂O₆, in space group Pbcn."]}, "run_times": {"this_property": ["Our DFT code, r²SCAN DFPT permittivity and Born charges with their ground state (18 atoms, 75 k-points, 144-point k-mesh for the field's response in a reduced basis): 88 s on 16 vCPUs (AMD EPYC).", "pydefect, image-charge correction: 1 s on 4 vCPUs (Intel Xeon).", "Its runs, timed or not, include those on its reference."]}}